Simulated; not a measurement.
{"formula": "SrPtSb", "space_group": "I4_1md", "property": "Mössbauer parameters", "of": {"nucleus": "121Sb"}, "method": {"name": "r²SCAN+rVV10", "program": "dft", "known_error": "In our tests its isomer shifts missed 16 measured ones by 0.5 mm/s on average, and its quadrupole couplings missed 83 measured ones of various elements, three of them Sb's, by 10% in the median."}, "notes": ["The parameters are for atoms at rest. Velocities are for the γ ray of 37.13 keV. The coupling is eQVzz, for the ground level's tabulated quadrupole moment Q of −543 mb (Stone, IAEA, INDC(NDS)-0833, 2021).", "The isomer shift is against InSb, from the density at the nucleus by a straight line that is fitted to the measured shifts of 16 sites. In our tests that line put InSb itself at +0.47 mm/s, and not at zero. How well it ranks similar crystals hasn't been tested.", "Spin–orbit coupling is left out, which can move the gradients at and beside Pt and Sb. In our tests it moved some heavy elements' by next to nothing, and Bi's in Bi₂Se₃ by over half."], "structure": {"cell": {"a": 4.476, "c": 15.806}, "sites": [["Sr", "4a", 0, 0, 0], ["Pt", "4a", 0, 0, 0.4184], ["Sb", "4a", 0, 0, 0.5832]], "relaxed_in": "r²SCAN+rVV10", "starting_structure": "a calculated one from the Alexandria database"}, "values": {"sites": {"Sb": {"isomer_shift_mm_per_s": 1.67, "quadrupole_coupling_mm_per_s": 1.8, "Vzz_1e21_V_per_m2": -4.11, "asymmetry": 0.48, "Vzz_axis": "at right angles to c"}}}, "ground_state": {"method": "r²SCAN+rVV10", "program": "dft", "energy_above_hull_meV_per_atom": 0, "magnetic_order": "none"}, "notes_on_the_results": {"notes": ["By Löwdin's projections, Sb's valence shell holds 1.48 s and 3.64 p electrons, of which the p orbital along the axis of Vzz holds 1.29 electrons, and the two across it 1.18 each on average. These counts move charge from anions to cations, so they compare only between sites with like neighbours, and to about 0.03 electron. In our tests an imbalance of under 0.2 electron followed the gradient poorly. In a few test crystals an s electron was worth about −19 mm/s of shift, and a p electron +1."]}, "run_times": {"this_property": ["r²SCAN+rVV10 single point with electric field gradients (6 atoms, 2,700 k-points): 17 s on 16 vCPUs (AMD EPYC).", "r²SCAN+rVV10 single point with electric field gradients (6 atoms, 1,200 k-points): 28 s on 4 vCPUs (AMD EPYC).", "r²SCAN+rVV10 single point (6 atoms, 576 k-points): 26 s on 4 vCPUs (AMD EPYC).", "Together these used 8.1 vCPU-minutes."]}}